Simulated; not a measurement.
{"material": "Fd-3m TiW(100) [bcc (100)] on Pm-3m RuAl(100)", "family": "joints between two conductors", "design": {"substrate": "RuAl", "film": "TiW", "fit": 1}, "method": "One abrupt interface between two stoichiometric slabs in vacuum, at 0 K, with the film strained to the substrate. Indices are on the axes of each space group's standard setting. Each crystal was relaxed beforehand in r²SCAN+rVV10 in VASP. The learned potential PET-MAD ranked its faces and endings, and with D3 chose the arrangement, and but for magnetic metals and some other magnets set the film's thinning and inner displacements and each slab's far face, which DFT holds as they are. r²SCAN+rVV10 in our DFT code (PAW, 480 eV, dipole correction) relaxed up to 6 Å on each side of the interface, and the same atoms of each slab alone, for up to three pairs of endings. The values are those of the pair with the highest work of separation less the cost of its two cuts, which is the potential's less what the bare slabs gain in DFT.", "check_against_measurements": {"summary": "The works were compared with published values for 30 pairs. The 6 pairs of solid elements, whose values rest on estimated surface energies, were 0.27 J/m² off (root mean square), but the 24 of a metal on a carbide, nitride or boride, mostly measured as liquid drops and then raised by 28% (the median by which the solid metals' calculated surface energies exceed their liquids' measured surface tensions), were 1.3 J/m² too high on average, and their differences hardly beat predicting none (1.15 against 1.26 J/m²). The work functions of 41 faces, nearly all of elements, were 0.31 eV off, and 0.11 eV too low on average. Works between other compounds, and the distance, are unchecked. About a fifth of the library was added after this comparison: most of its magnets, ordered alloys and semimetals, every crystal of over 24 atoms, and those with Pr, Nd or a noble gas.", "properties": {"work of separation": {"bar": "missed, with an error in a change of 1.18 J/m², against a bar of 0.45 and 1.44 for predicting no change", "least_change_taken_as_resolved": "1.45 J/m²"}, "contact potential": {"bar": "missed, with an error in a change of 0.41 eV, against a bar of 0.30 and 0.82 for predicting no change", "least_change_taken_as_resolved": "0.45 eV"}}}, "warnings": ["TiW is a small ordered cell, which stands for a crystal whose mixed atoms are usually disordered.", "Nothing tests how far the two crystals would react in time, or whether this interface could be grown. Other faces, endings or oxygen contents can give very different values."], "substrate": {"formula": "RuAl", "space_group": "Pm-3m", "lattice_lengths_A": [2.979, 2.979, 2.979], "face": "(100)", "cells_in_the_ending": 1, "outer_planes_before_relaxing": "Ru, Al at 1.5 Å, Ru at 3.0 Å", "on_the_relaxed_bare_face": "each element's outermost atom lies at a depth of 0.0 Å for Ru and 1.4 Å for Al", "bare_work_function_eV": 4.41}, "film": {"formula": "TiW", "space_group": "Fd-3m", "lattice_lengths_A": [6.341, 6.341, 6.341], "face": "(100)", "cells_in_the_ending": 1, "outer_planes_before_relaxing": "TiW, TiW at 1.6 Å", "on_the_relaxed_bare_face": "each element's outermost atom lies at a depth of 0.0 Å for Ti and 0.2 Å for W", "note": "The lattice lengths are the unstrained crystal's, and the bare levels the strained film's.", "bare_work_function_eV": 3.86}, "fit": "4 cells of TiW(100) on 9 of RuAl(100), with [01-1] along [010], in 79.9 Å² and 136 atoms; the film is strained by −0.4% and −0.4% in the plane and +0.5% along its normal", "values": {"work_of_separation_J_per_m2": 6.0, "shortest_distance_across_A": 2.22, "contact_potential_eV": -0.55}, "standard_errors": {}, "definitions": {"work_of_separation_J_per_m2": "The energy to part the interface into two relaxed slabs, with the film still strained.", "shortest_distance_across_A": "The shortest distance between an atom of the substrate and one of the film.", "contact_potential_eV": "The film's work function less the substrate's, on the bare faces that join."}, "search": ["the learned potential PET-MAD, with D3's dispersion, relaxed 32 placings of 2 pairs of endings, and has a work of separation of 6.28 J/m² for this one", "RuAl ends, before relaxing and in one cell of its face, in Ru, Al at 1.5 Å, Ru at 3.0 Å", "TiW ends, before relaxing and in one cell of its face, in TiW, TiW at 1.6 Å", "TiW's indices are on its ordered cell's axes, and its (100) is the (100) face of its parent bcc"], "other_endings": [], "bonding": "shortest distance across 2.22 Å (Ti–Ru, the film's atom first); contacts within 1.17 times their covalent radii and 0.7 Å of both atoms' shortest: Ti–Ru 20.0 per nm² at 2.22–3.00 Å, W–Ru 15.0 per nm² at 2.36–2.74 Å, Ti–Al 2.5 per nm² at 3.00 Å", "structure": {"cell_A": [[8.936, 0.0, 0.0], [0.0, 8.936, 0.0], [0.0, 0.0, 38.4]], "symbols": "Al Ru Al Ru Al Ru Al Ru Al Ru Al Ru Al Ru Al Ru Al Ru Al Ru Al Ru Al Ru Al Ru Al Ru Al Ru Al Ru Al Ru Al Ru Al Ru Al Ru Al Ru Al Ru Al Ru Al Ru Al Ru Al Ru Al Ru Al Ru Al Ru Al Ru Al Ru Al Ru Al Ru Al Ru Al Ru Al Ru Ti W Ti W Ti W Ti W Ti W Ti W Ti W Ti W Ti W Ti W Ti W Ti W Ti W Ti W Ti W Ti W Ti W Ti W Ti W Ti W Ti W Ti W Ti W Ti W Ti W Ti W Ti W Ti W Ti W Ti W Ti W Ti W", "substrate_atoms": 72, "positions_from_the_learned_potential_A": [[1.49, 1.49, 7.67], [0.0, 8.93, 8.93], [1.49, 1.49, 10.49], [0.0, 8.94, 11.94], [1.5, 1.49, 13.41], [0.0, 0.0, 14.87], [1.58, 1.49, 16.31], [8.94, 0.09, 17.7], [1.49, 4.47, 7.67], [0.0, 2.98, 8.93], [1.49, 4.47, 10.49], [0.0, 2.98, 11.94], [1.49, 4.47, 13.42], [8.94, 2.98, 14.87], [1.49, 4.47, 16.37], [8.93, 2.88, 17.7], [1.49, 7.45, 7.67], [0.0, 5.96, 8.93], [1.49, 7.45, 10.49], [0.0, 5.96, 11.94], [1.49, 7.44, 13.42], [8.94, 5.96, 14.93], [1.49, 7.45, 16.37], [8.94, 5.96, 18.05], [4.47, 1.49, 7.67], [2.98, 8.93, 8.93], [4.47, 1.49, 10.49], [2.98, 8.94, 11.94], [4.47, 1.49, 13.43], [2.98, 0.0, 14.92], [4.47, 1.49, 16.49], [2.96, 8.91, 18.07], [4.47, 4.47, 7.67], [2.98, 2.98, 8.93], [4.47, 4.47, 10.49], [2.98, 2.98, 11.94], [4.47, 4.47, 13.42], [2.98, 2.97, 14.92], [4.47, 4.37, 16.33], [2.96, 3.0, 18.08], [4.47, 7.45, 7.67], [2.98, 5.96, 8.93], [4.47, 7.45, 10.49], [2.98, 5.96, 11.94], [4.47, 7.45, 13.42], [2.98, 5.96, 14.9], [4.47, 7.54, 16.33], [3.08, 5.96, 17.74], [7.45, 1.49, 7.67], [5.96, 8.93, 8.93], [7.45, 1.49, 10.49], [5.96, 8.94, 11.94], [7.44, 1.49, 13.41], [5.95, 0.0, 14.92], [7.35, 1.49, 16.31], [5.97, 8.91, 18.07], [7.45, 4.47, 7.67], [5.96, 2.98, 8.93], [7.45, 4.47, 10.49], [5.96, 2.98, 11.94], [7.44, 4.47, 13.42], [5.95, 2.97, 14.92], [7.45, 4.47, 16.37], [5.97, 2.99, 18.07], [7.45, 7.45, 7.67], [5.96, 5.96, 8.93], [7.45, 7.45, 10.49], [5.96, 5.96, 11.94], [7.44, 7.44, 13.42], [5.96, 5.96, 14.9], [7.45, 7.45, 16.37], [5.85, 5.96, 17.74], [6.69, 3.72, 30.73], [0.0, 5.95, 30.48], [8.93, 3.72, 29.14], [6.7, 5.95, 29.12], [8.93, 5.95, 27.55], [6.7, 3.72, 27.51], [6.7, 5.95, 25.93], [8.93, 3.72, 25.93], [6.66, 3.68, 24.34], [8.93, 5.95, 24.38], [8.94, 3.72, 22.81], [6.71, 5.95, 22.83], [8.93, 5.95, 21.38], [6.65, 3.7, 21.16], [6.92, 5.95, 19.68], [8.94, 3.86, 19.83], [2.22, 3.72, 30.73], [4.47, 5.95, 30.48], [4.46, 3.72, 29.14], [2.23, 5.95, 29.12], [4.46, 5.95, 27.55], [2.23, 3.72, 27.51], [2.23, 5.95, 25.93], [4.46, 3.72, 25.93], [2.27, 3.68, 24.34], [4.46, 5.95, 24.37], [4.47, 3.59, 22.62], [2.22, 5.95, 22.82], [4.46, 5.95, 21.48], [2.28, 3.7, 21.16], [2.02, 5.95, 19.68], [4.47, 4.39, 19.47], [6.69, 8.19, 30.73], [0.0, 1.48, 30.48], [8.93, 8.18, 29.14], [6.7, 1.48, 29.12], [8.93, 1.48, 27.55], [6.7, 8.19, 27.51], [6.7, 1.49, 25.93], [8.93, 8.19, 25.93], [6.66, 8.23, 24.34], [8.93, 1.48, 24.37], [8.93, 8.18, 22.81], [6.62, 1.48, 22.69], [8.94, 1.48, 21.47], [6.65, 8.21, 21.16], [7.36, 1.48, 19.33], [8.93, 8.05, 19.83], [2.22, 8.19, 30.73], [4.47, 1.48, 30.48], [4.46, 8.18, 29.14], [2.23, 1.48, 29.12], [4.46, 1.48, 27.55], [2.23, 8.19, 27.51], [2.23, 1.49, 25.93], [4.46, 8.19, 25.93], [2.27, 8.23, 24.34], [4.46, 1.48, 24.36], [4.47, 8.31, 22.62], [2.3, 1.48, 22.69], [4.47, 1.48, 20.15], [2.27, 8.21, 21.16], [1.58, 1.48, 19.33], [4.47, 7.52, 19.46]], "relaxed_positions_A": [[1.49, 1.49, 7.67], [0.0, 8.93, 8.93], [1.49, 1.49, 10.49], [0.0, 8.94, 11.94], [1.49, 1.49, 13.43], [0.0, 0.0, 14.92], [1.59, 1.49, 16.36], [8.94, 0.08, 17.75], [1.49, 4.47, 7.67], [0.0, 2.98, 8.93], [1.49, 4.47, 10.49], [0.0, 2.98, 11.94], [1.49, 4.47, 13.45], [8.94, 2.97, 14.92], [1.51, 4.46, 16.4], [8.94, 2.9, 17.75], [1.49, 7.45, 7.67], [0.0, 5.96, 8.93], [1.49, 7.45, 10.49], [0.0, 5.96, 11.94], [1.49, 7.44, 13.45], [8.94, 5.96, 14.99], [1.51, 7.45, 16.4], [8.94, 5.96, 18.15], [4.47, 1.49, 7.67], [2.98, 8.93, 8.93], [4.47, 1.49, 10.49], [2.98, 8.94, 11.94], [4.47, 1.49, 13.44], [2.99, 0.01, 14.94], [4.47, 1.49, 16.52], [2.97, 8.91, 18.09], [4.47, 4.47, 7.67], [2.98, 2.98, 8.93], [4.47, 4.47, 10.49], [2.98, 2.98, 11.94], [4.47, 4.46, 13.43], [2.99, 2.97, 14.94], [4.47, 4.35, 16.35], [2.97, 3.01, 18.09], [4.47, 7.45, 7.67], [2.98, 5.96, 8.93], [4.47, 7.45, 10.49], [2.98, 5.96, 11.94], [4.47, 7.45, 13.43], [2.98, 5.96, 14.92], [4.47, 7.56, 16.35], [3.11, 5.96, 17.77], [7.45, 1.49, 7.67], [5.96, 8.93, 8.93], [7.45, 1.49, 10.49], [5.96, 8.94, 11.94], [7.44, 1.49, 13.43], [5.95, 0.01, 14.94], [7.34, 1.49, 16.36], [5.96, 8.91, 18.09], [7.45, 4.47, 7.67], [5.96, 2.98, 8.93], [7.45, 4.47, 10.49], [5.96, 2.98, 11.94], [7.45, 4.47, 13.45], [5.95, 2.97, 14.94], [7.43, 4.46, 16.4], [5.96, 3.01, 18.09], [7.45, 7.45, 7.67], [5.96, 5.96, 8.93], [7.45, 7.45, 10.49], [5.96, 5.96, 11.94], [7.45, 7.44, 13.45], [5.95, 5.96, 14.92], [7.43, 7.45, 16.4], [5.82, 5.96, 17.77], [6.69, 3.72, 30.8], [0.0, 5.95, 30.55], [8.93, 3.72, 29.21], [6.7, 5.95, 29.19], [8.93, 5.95, 27.62], [6.7, 3.72, 27.58], [6.7, 5.95, 26.0], [8.93, 3.72, 26.0], [6.67, 3.67, 24.42], [8.93, 5.95, 24.45], [8.93, 3.69, 22.88], [6.71, 5.95, 22.9], [8.94, 5.95, 21.42], [6.66, 3.68, 21.21], [6.89, 5.95, 19.71], [8.94, 3.86, 19.91], [2.22, 3.72, 30.8], [4.47, 5.95, 30.55], [4.47, 3.72, 29.21], [2.23, 5.95, 29.19], [4.47, 5.95, 27.62], [2.23, 3.72, 27.58], [2.23, 5.95, 26.0], [4.47, 3.72, 26.0], [2.26, 3.67, 24.42], [4.47, 5.95, 24.43], [4.47, 3.49, 22.62], [2.23, 5.95, 22.9], [4.47, 5.95, 21.56], [2.27, 3.69, 21.21], [2.05, 5.95, 19.71], [4.47, 4.37, 19.55], [6.69, 8.19, 30.8], [0.0, 1.48, 30.55], [8.93, 8.18, 29.21], [6.7, 1.48, 29.19], [8.93, 1.48, 27.62], [6.7, 8.19, 27.58], [6.7, 1.49, 26.0], [8.93, 8.19, 26.0], [6.67, 8.23, 24.42], [8.93, 1.49, 24.46], [8.93, 8.22, 22.88], [6.61, 1.49, 22.75], [8.94, 1.49, 21.5], [6.66, 8.22, 21.21], [7.36, 1.49, 19.36], [8.94, 8.05, 19.91], [2.22, 8.19, 30.8], [4.47, 1.48, 30.55], [4.47, 8.18, 29.21], [2.23, 1.48, 29.19], [4.47, 1.48, 27.62], [2.23, 8.19, 27.58], [2.23, 1.49, 26.0], [4.47, 8.19, 26.0], [2.26, 8.23, 24.42], [4.47, 1.49, 24.48], [4.47, 8.42, 22.62], [2.33, 1.49, 22.75], [4.47, 1.49, 20.2], [2.27, 8.22, 21.21], [1.57, 1.49, 19.36], [4.47, 7.54, 19.55]], "largest_force_eV_per_A": 0.058}, "run_times": ["structure search with the learned potential PET-MAD and D3 (136 atoms): 233 s on 16 vCPUs (AMD EPYC).", "r²SCAN+rVV10 relaxation of a slab in our DFT code, 3 runs (64 to 136 atoms): 65 to 211 s each on 16 vCPUs (AMD EPYC).", "r²SCAN+rVV10 single point of a slab in our DFT code, 3 runs (64 to 136 atoms): 67 to 379 s each on 16 vCPUs (AMD EPYC)."]}